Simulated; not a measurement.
{"material": "amorphous SiO₂/largely crystalline HfO₂ with an oxide layer of 75% Rb and 25% Y", "family": "dipole layers between amorphous silica and largely crystalline hafnia", "design": {"dopant": "Rb", "codopant": "Y", "share": 25}, "added_cations_1e14_per_cm2": {"Rb": 5.44, "Y": 1.81}, "method": "Learned potentials made this structure. NEP89 quenched the two films, and PET-MAD relaxed them, and then, with every mass set to 25 u, melted the middle of the stack at 5000 K, held it at 3200 K for 4.5 ps, cooled it to 1400 K in 9 ps and then to 100 K, and relaxed it. r²SCAN at 500 eV (PAW, Γ point, dipole correction) then relaxed it for up to 12 steps, towards 0.12 eV/Å. Atoms tagged 0 stayed where the potentials put them, and those tagged 2 moved as one body. The undoped stacks' and crystalline oxides' values were calculated beforehand in the DFT code, with the same PAW files. A threshold shift is the vacuum step of a blank, which is the same stack with a layer of HfO₂, less this stack's.", "check_against_measurements": "This method missed its check: for six elements, differences between mean shifts were 0.32 V off, where 0.25 was allowed and predicting no change gives 0.44. That supports a large change's direction, and not its size. The other quantities are unchecked. No measured shift was compared for Rb. Measured with Y alone, in other stacks: −0.14 V for 0.1 nm of its oxide, and −0.22 V for 0.7 nm (Zheng et al., IEEE Transactions on Electron Devices, 2022).", "limits": "There is no silicon channel, gate metal or fixed charge, and the layer was put at the interface by hand. The potentials have no explicit long-range electrostatics. PET-MAD's energies favour large dipoles more than r²SCAN's do, so it probably exaggerates differences between layers. The slab's free faces can set its gap. The melt's height is fixed by an assumed volume for each oxide, which the added thickness mostly repeats.", "note": "This is one small glass. Its step scatters from glass to glass by 0.6 to 1.2 V, depending on the layer, so only the mean of many is a prediction. A state's shares are as the DFT code divides it among the atoms, and another division would give other shares.", "zero_of_the_shifts": "The blank only adds HfO₂ to HfO₂, which should shift nothing, yet its vacuum step lies 0.26 ± 0.05 V from that of the stack with no layer, for an unknown cause. So the zero of these shifts is unsure by about that much, and those from the blank were mostly more negative than the measured ones.", "threshold_shift_of_all_cells_V": {"mean": -1.668, "standard_error": 0.107, "cells": 122, "mean_from_the_stack_with_no_layer": -1.406}, "r2SCAN": {"vacuum_step_hafnia_less_silica_eV": -0.099, "slab_gap_eV": 3.416, "highest_filled_state_shares": {"O": 0.94, "Si": 0.0, "Hf": 0.05, "Y": 0.0, "Rb": 0.0}, "lowest_empty_state_shares": {"O": 0.58, "Si": 0.11, "Hf": 0.01, "Y": 0.01, "Rb": 0.29}, "threshold_shift_V": -1.191, "largest_force_left_eV_per_angstrom": 0.083, "dopants": {"Rb": {"effective_coordination_number": 4.99, "oxygen_bond_angstrom": 2.901, "share_of_its_oxygens_on_Si": 0.56, "share_of_its_oxygens_on_Hf": 0.44}, "Y": {"effective_coordination_number": 4.76, "oxygen_bond_angstrom": 2.224, "share_of_its_oxygens_on_Si": 0.22, "share_of_its_oxygens_on_Hf": 0.78}}, "Si_O_Si_bridges": 47, "oxygens_on_one_Si": 3, "O_O_bonds": 0}, "structure_from_the_learned_potentials": {"cell_angstrom": [10.5, 10.5, 30.0], "elements": "O Si O Si O O O Si Si Si Si O O O O O O O Si O O O O O O O O Si Si O O O Si Si Si Si O O O O O Si O Si Si O O Si O O O Si Si Si O O Si O O O O O O O O O O Si Si O O Si O O O Hf Hf O O O O Hf Hf O O Hf O O O Hf Hf O Hf O O O O O O Hf Hf Hf O Hf Hf O O O O O O O O O Hf Hf Hf O O O O Hf Hf O O O Hf O O Hf O Hf Hf O Hf O O O O Hf O O O O Y O O O Rb Rb O Rb O O Rb Rb Rb Y", "tags": "00011100100010000111001100100010110000110000111000011111110011111011111012211122112222122111112111222211121111111112222122222211112121212212222211111111111111", "positions_angstrom": [[5.39, 8.342, 6.072], [2.246, 3.444, 6.156], [2.34, 6.485, 8.14], [3.554, 9.093, 11.024], [9.087, 5.216, 10.945], [6.468, 9.046, 12.876], [1.194, 2.421, 5.438], [0.856, 8.887, 6.655], [7.699, 4.536, 10.365], [4.861, 2.137, 6.771], [2.404, 6.354, 6.511], [0.125, 1.775, 7.764], [9.764, 9.269, 10.582], [1.341, 10.381, 6.217], [5.27, 7.155, 8.388], [6.27, 3.005, 6.783], [5.158, 4.375, 8.631], [3.135, 3.796, 10.091], [1.898, 1.112, 11.279], [5.045, 6.808, 12.445], [3.773, 2.955, 5.864], [7.704, 4.504, 8.666], [8.36, 2.117, 18.81], [3.786, 4.696, 12.522], [3.962, 6.274, 6.142], [1.108, 8.76, 8.252], [2.471, 8.081, 10.37], [6.443, 4.4, 7.635], [5.823, 9.786, 6.686], [7.312, 9.922, 6.097], [7.448, 10.396, 10.64], [1.628, 7.661, 5.916], [5.494, 5.173, 12.712], [6.396, 2.526, 11.749], [0.986, 2.712, 8.744], [5.941, 8.342, 9.243], [6.418, 5.698, 6.643], [5.719, 9.681, 8.315], [3.124, 0.145, 10.853], [0.188, 8.366, 13.036], [4.353, 1.982, 8.322], [0.433, 1.247, 6.26], [5.031, 0.62, 6.212], [8.786, 10.09, 6.65], [10.201, 9.573, 12.163], [5.032, 8.724, 10.504], [3.73, 8.982, 12.637], [1.553, 7.498, 9.154], [9.752, 8.802, 6.387], [9.444, 0.815, 5.798], [1.853, 4.984, 5.821], [2.682, 3.95, 11.638], [0.127, 5.124, 10.435], [5.078, 8.2, 13.236], [0.797, 0.308, 12.133], [2.378, 2.412, 12.175], [7.317, 10.274, 12.25], [5.227, 2.4, 10.643], [0.121, 3.906, 9.391], [8.699, 10.322, 8.265], [7.548, 8.161, 9.473], [6.496, 5.255, 11.212], [5.916, 3.503, 12.905], [0.407, 6.592, 9.829], [1.355, 1.692, 9.91], [2.088, 3.343, 7.755], [1.252, 4.794, 11.608], [8.444, 9.544, 9.669], [4.467, 3.147, 9.424], [7.724, 2.985, 10.924], [6.594, 1.163, 12.641], [5.295, 6.881, 6.786], [2.962, 7.844, 17.337], [7.762, 0.534, 24.558], [7.434, 9.284, 22.744], [4.788, 5.655, 20.45], [4.694, 2.52, 20.522], [0.859, 7.698, 20.935], [10.203, 0.538, 24.507], [4.905, 9.29, 22.548], [3.008, 9.638, 19.725], [7.283, 0.52, 19.363], [1.072, 4.033, 23.033], [2.511, 4.032, 24.559], [4.952, 7.538, 24.506], [8.908, 5.784, 24.133], [6.152, 3.991, 20.898], [7.762, 4.033, 24.562], [2.185, 2.283, 22.745], [7.393, 4.01, 18.911], [7.329, 7.54, 18.996], [0.61, 9.33, 18.704], [9.967, 2.355, 20.38], [5.817, 0.528, 20.889], [2.512, 0.532, 24.559], [4.345, 3.476, 16.413], [8.705, 0.511, 20.764], [0.825, 0.554, 20.857], [7.434, 2.285, 22.746], [3.656, 5.783, 24.134], [3.657, 9.282, 24.133], [6.322, 4.035, 23.034], [6.48, 7.4, 17.133], [9.988, 5.787, 20.339], [9.88, 9.279, 20.422], [2.184, 9.284, 22.745], [8.416, 5.86, 18.811], [5.795, 9.38, 18.883], [3.391, 1.768, 19.236], [0.738, 6.214, 18.825], [0.706, 4.028, 20.922], [6.117, 7.482, 20.781], [3.573, 4.147, 20.392], [5.745, 5.415, 18.738], [4.41, 1.791, 17.37], [1.071, 0.534, 23.034], [8.908, 2.284, 24.135], [10.203, 4.039, 24.503], [10.157, 2.291, 22.549], [8.347, 9.346, 18.814], [7.763, 7.533, 24.558], [1.072, 7.534, 23.031], [8.907, 9.283, 24.133], [2.512, 7.532, 24.557], [10.156, 9.293, 22.547], [10.155, 5.792, 22.548], [4.692, 9.082, 20.492], [5.864, 2.271, 18.844], [2.712, 0.654, 17.022], [1.965, 7.767, 19.065], [2.184, 5.782, 22.744], [1.775, 0.582, 18.887], [6.321, 7.534, 23.033], [0.499, 2.069, 18.698], [6.321, 0.533, 23.032], [3.62, 7.257, 20.181], [7.434, 5.783, 22.747], [10.203, 7.539, 24.504], [8.843, 7.56, 20.576], [3.657, 2.283, 24.135], [4.907, 2.289, 22.55], [4.952, 4.038, 24.506], [4.953, 0.535, 24.505], [4.905, 5.792, 22.549], [4.866, 8.868, 16.839], [6.065, 5.494, 14.215], [5.571, 0.493, 16.482], [7.378, 4.078, 16.923], [4.107, 1.363, 14.079], [0.824, 9.314, 15.837], [8.812, 4.045, 20.404], [8.378, 6.774, 13.366], [4.804, 8.194, 14.791], [8.818, 10.207, 12.868], [1.95, 4.149, 17.899], [7.918, 1.866, 15.611], [2.259, 6.743, 13.731], [5.786, 5.288, 16.364]]}, "structure_after_r2SCAN": {"cell_angstrom": [10.5, 10.5, 30.0], "elements": "O Si O Si O O O Si Si Si Si O O O O O O O Si O O O O O O O O Si Si O O O Si Si Si Si O O O O O Si O Si Si O O Si O O O Si Si Si O O Si O O O O O O O O O O Si Si O O Si O O O Hf Hf O O O O Hf Hf O O Hf O O O Hf Hf O Hf O O O O O O Hf Hf Hf O Hf Hf O O O O O O O O O Hf Hf Hf O O O O Hf Hf O O O Hf O O Hf O Hf Hf O Hf O O O O Hf O O O O Y O O O Rb Rb O Rb O O Rb Rb Rb Y", "tags": "00011100100010000111001100100010110000110000111000011111110011111011111012211122112222122111112111222211121111111112222122222211112121212212222211111111111111", "positions_angstrom": [[5.39, 8.342, 6.072], [2.246, 3.444, 6.156], [2.34, 6.485, 8.14], [3.554, 9.084, 11.037], [9.1, 5.218, 10.948], [6.469, 9.024, 12.828], [1.194, 2.421, 5.438], [0.856, 8.887, 6.655], [7.72, 4.53, 10.363], [4.861, 2.137, 6.771], [2.404, 6.354, 6.511], [0.125, 1.775, 7.764], [9.789, 9.239, 10.554], [1.341, 10.381, 6.217], [5.27, 7.155, 8.388], [6.27, 3.005, 6.783], [5.158, 4.375, 8.631], [3.165, 3.776, 10.11], [1.899, 1.114, 11.281], [5.046, 6.782, 12.403], [3.773, 2.955, 5.864], [7.704, 4.504, 8.666], [8.495, 2.121, 18.748], [3.797, 4.681, 12.54], [3.962, 6.274, 6.142], [1.108, 8.76, 8.252], [2.48, 8.086, 10.351], [6.443, 4.4, 7.635], [5.823, 9.786, 6.686], [7.312, 9.922, 6.097], [7.476, 10.388, 10.633], [1.628, 7.661, 5.916], [5.525, 5.162, 12.687], [6.441, 2.51, 11.735], [0.986, 2.712, 8.744], [5.941, 8.342, 9.243], [6.418, 5.698, 6.643], [5.719, 9.681, 8.315], [3.128, 0.14, 10.882], [0.293, 8.331, 12.975], [4.353, 1.982, 8.322], [0.433, 1.247, 6.26], [5.031, 0.62, 6.212], [8.786, 10.09, 6.65], [10.238, 9.532, 12.136], [5.029, 8.731, 10.494], [3.734, 8.942, 12.641], [1.553, 7.498, 9.154], [9.752, 8.802, 6.387], [9.444, 0.815, 5.798], [1.853, 4.984, 5.821], [2.696, 3.946, 11.651], [0.139, 5.123, 10.444], [5.097, 8.163, 13.211], [0.77, 0.322, 12.104], [2.372, 2.41, 12.184], [7.346, 10.246, 12.244], [5.286, 2.367, 10.61], [0.121, 3.906, 9.391], [8.699, 10.322, 8.265], [7.549, 8.16, 9.452], [6.496, 5.231, 11.174], [5.92, 3.487, 12.867], [0.412, 6.583, 9.818], [1.388, 1.692, 9.894], [2.088, 3.343, 7.755], [1.263, 4.787, 11.608], [8.459, 9.531, 9.666], [4.492, 3.136, 9.435], [7.773, 2.98, 10.922], [6.66, 1.154, 12.63], [5.295, 6.881, 6.786], [3.043, 7.835, 17.216], [7.902, 0.539, 24.488], [7.574, 9.289, 22.675], [4.932, 5.657, 20.386], [4.846, 2.521, 20.458], [1.001, 7.709, 20.848], [10.342, 0.544, 24.437], [5.045, 9.295, 22.478], [3.162, 9.629, 19.633], [7.434, 0.524, 19.32], [1.211, 4.039, 22.963], [2.651, 4.038, 24.49], [5.092, 7.543, 24.437], [9.047, 5.789, 24.063], [6.299, 3.993, 20.818], [7.902, 4.039, 24.492], [2.324, 2.289, 22.676], [7.532, 4.022, 18.854], [7.475, 7.567, 18.938], [0.752, 9.338, 18.623], [10.112, 2.37, 20.312], [5.948, 0.528, 20.817], [2.652, 0.538, 24.49], [4.47, 3.46, 16.35], [8.838, 0.515, 20.717], [0.966, 0.557, 20.777], [7.574, 2.29, 22.676], [3.796, 5.788, 24.064], [3.797, 9.287, 24.063], [6.461, 4.04, 22.965], [6.616, 7.407, 17.064], [10.123, 5.798, 20.267], [10.03, 9.291, 20.356], [2.324, 9.289, 22.675], [8.54, 5.877, 18.753], [5.951, 9.371, 18.823], [3.531, 1.763, 19.182], [0.857, 6.223, 18.737], [0.844, 4.035, 20.829], [6.254, 7.48, 20.713], [3.726, 4.147, 20.339], [5.872, 5.4, 18.657], [4.545, 1.783, 17.314], [1.21, 0.539, 22.964], [9.048, 2.289, 24.065], [10.342, 4.044, 24.434], [10.296, 2.296, 22.479], [8.502, 9.37, 18.737], [7.902, 7.539, 24.489], [1.211, 7.539, 22.962], [9.047, 9.289, 24.064], [2.651, 7.537, 24.488], [10.295, 9.298, 22.478], [10.295, 5.798, 22.478], [4.834, 9.08, 20.426], [6.001, 2.272, 18.764], [2.844, 0.659, 16.952], [2.095, 7.77, 18.977], [2.324, 5.788, 22.675], [1.914, 0.589, 18.832], [6.461, 7.539, 22.964], [0.637, 2.07, 18.62], [6.46, 0.538, 22.963], [3.776, 7.248, 20.043], [7.574, 5.788, 22.677], [10.342, 7.544, 24.434], [8.973, 7.584, 20.503], [3.796, 2.288, 24.065], [5.046, 2.295, 22.481], [5.092, 4.043, 24.436], [5.092, 0.54, 24.436], [5.045, 5.798, 22.48], [4.978, 8.864, 16.803], [6.147, 5.496, 14.158], [5.68, 0.478, 16.401], [7.525, 4.092, 16.858], [4.188, 1.381, 14.071], [0.983, 9.386, 15.794], [8.947, 4.054, 20.337], [8.462, 6.795, 13.501], [4.861, 8.147, 14.766], [8.843, 10.107, 12.855], [2.154, 4.142, 17.967], [8.078, 1.823, 15.7], [2.34, 6.689, 13.97], [5.912, 5.281, 16.327]]}, "run_times": ["melt and quench of 2 cells with the learned potential PET-MAD, 64 runs (158 atoms): 3,027 to 5,849 s each on 4 vCPUs (AMD EPYC).", "r²SCAN relaxation, 123 runs (158 atoms): 144 to 1,060 s each on 16 vCPUs (AMD EPYC, Intel Xeon).", "HSE06 single point, 4 runs (158 atoms): 428 to 952 s each on 16 vCPUs (AMD EPYC, Intel Xeon)."]}